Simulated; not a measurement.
{"subject": "Diffusion of one Co adatom on Cu(111) with Zr in a quarter of its top layer", "series": ["Adatoms on Cu(111) with Zr in a quarter of its top layer, in which the adatom changes", "Co adatoms on Cu(111), with a solute in a quarter of its top layer, in which the solute changes"], "substrate": "The cell has Cu₆₀Zr₄ and one adatom, in 10.07 × 10.07 Å at 60°, and is 21.7 Å high. It was cut from the fcc crystal (a = 3.561 Å in r²SCAN+rVV10), with close-packed rows along x, and its lowest 32 atoms are held. The added element's arrangement is a chosen model, p(2×2), and wasn't compared with others, such as mixed, clustered or misfitted ones. The clean slab was relaxed in each semilocal method, also from one random shake, which found nothing lower by over 0.02 eV. No other reconstruction was tried, whatever the real face does.", "method": {"r²SCAN+rVV10": "Plane-wave PAW in the DFT code, with a cutoff of 510 eV (the middle of a smooth one), 3 × 3 k-points centred on Γ, Gaussian smearing of 0.15 eV extrapolated to zero, and a dipole correction. Spin is collinear, with a free moment. Each site and saddle is converged to 0.03 eV/Å on DFT's own forces, and each saddle's DFT curvature along its path is negative or nearly zero, unless a doubt says otherwise. Forces had an SCF tolerance of 1e-6 eV an atom, which is looser than the default. Each energy had the default, and the program's search for lower electronic states.", "PBEsol": "Converged in the same way at its own lattice constant (+0.1%), with a cutoff of 420 eV. r²SCAN+rVV10's points didn't give its barriers, so it had a search of its own, from those paths.", "RPBE": "Converged in the same way at its own lattice constant (+3.2%), with a cutoff of 420 eV. r²SCAN+rVV10's points didn't give its barriers, so it had a search of its own, from those paths.", "search": "The learned potential PET-OMat-S v1.0.0, corrected to this case's 60 r²SCAN+rVV10 points, proposed the structures. From 10 unlike places it found 2 sites and traced 1 path between sites, and 2 exchanges with one surface atom, of which DFT followed the lowest if it came within about 0.6 eV of the hops. Every energy here is DFT's, but which sites a saddle joins, and the stability of each point in other directions, rest on that corrected potential.", "left_out": "The energies have no zero-point or thermal part, and no spin–orbit coupling. The cell is neutral, and the surface has no defects but those named."}, "known_errors": ["No measurement on a strained, capped, alloyed or partly covered metal was compared. Against 87 measured barriers on flat faces, mostly of metals, r²SCAN+rVV10's median error is 26% (0.08 eV), more often too high than too low, which misses our mark of 20%. Between cases that share an adatom or a substrate and differ by over 0.1 eV, it has the right order in 169 of 186 pairs, with a mean error of 47% of the mean difference. The measurements have errors too, and those of different laboratories sometimes differ severalfold. On the 67 that all three have, the median errors are 25% in r²SCAN+rVV10, 26% in PBEsol and 19% in RPBE.", "Against 26 measured adsorption energies of metal atoms, nearly all on metals, r²SCAN+rVV10's median error is 26% (0.53 eV; always guessing the measured median gives 15%), and it binds too strongly in 21. That misses our mark of 10%.", "A harder search from other starts, begun on another potential, was made for 24 random cases of this sort. It changed none of 31 barriers by over 0.03 eV, and 2 more had a value in only one of the searches. Rearranged structures are only met by chance, and it met one over 0.1 eV below the usual search's lowest in 1 of those cases. In one its lowest site was 1.6 eV (20%) higher.", "In 15 random cases on flat metals, two more layers with a finer k-mesh and more vacuum changed barriers by a mean of 0.01 eV (2% of their mean size) and at most 0.03 eV, and adsorption energies by a mean of 0.04 eV (1% or less of their mean size) and at most 0.14 eV. In 1 case the larger cell gave no barrier. In one more the two cells' lowest sites were unlike structures, 2.8 eV apart.", "In 11 random cases on flat metals, a wider cell changed barriers by a mean of 0.01 eV (3% of their mean size) and at most 0.07 eV, and adsorption energies by a mean of 0.04 eV (1% of their mean size) and at most 0.11 eV. In one more the two cells' lowest sites were unlike structures, 1.1 eV apart."], "meanings": "An adsorption energy is from the clean slab and the free atom, and is negative where the atom binds. A barrier for hopping is the highest saddle on the lowest route that was found from the adatom's lowest site to a copy of it, less that site's energy. A structure counts as rearranged, and not as a site, if an atom of the slab has left its place, or if the adatom lies over 2 Å below where it would touch the slab from above (by covalent radii). In an exchange the adatom takes a surface atom's place, and that atom becomes the adatom. Its barrier also counts from the lowest site.", "doubts": ["Some of these results are doubtful; see the notes after them."], "energies_eV": {"barrier for hopping, in the easiest direction": {"r²SCAN+rVV10": 0.547, "PBEsol": 0.375, "RPBE": 0.347}, "barrier for exchange with a surface atom": {"r²SCAN+rVV10": 0.698, "PBEsol": 0.693, "RPBE": 0.486}, "adsorption energy": {"r²SCAN+rVV10": -3.622, "PBEsol": -4.237, "RPBE": -2.989}, "energy after an exchange, from the adatom's lowest site": {"r²SCAN+rVV10": -0.908}, "adsorption energy in the rearranged structure": {"r²SCAN+rVV10": -4.203}}, "agreement_between_methods": ["The barrier for hopping spans 0.200 eV among these 3 methods, or 47% of their mean size.", "The adsorption energy spans 1.248 eV among these 3 methods, or 35% of their mean size.", "Of the easiest hop and exchange, the easiest hop is lower in r²SCAN+rVV10, PBEsol and RPBE.", "They agree on the sign of each energy that more than one of them gives."], "rates_per_second": {"about": "At 25, 100, 250 and 400 °C, for crossing one copy of that saddle from the site that its barrier counts from, by transition-state theory with no tunnelling or recrossing. Every method takes r²SCAN+rVV10's prefactors, which treat the adatom alone, on a held slab, as a quantum harmonic oscillator. The prefactors haven't been checked against measurements, and an error of 0.1 eV in a barrier changes a rate 49-fold at 25 °C and 5.6-fold at 400 °C.", "hopping, in the easiest direction": {"prefactor": "4.5e12, 4.5e12, 4.4e12, 4.4e12 (from vibrations of 3.3, 3.4 and 5.5 THz at the site, and 2.6 and 5.4 THz across the saddle)", "r²SCAN+rVV10": "2.6e3, 1.8e5, 2.4e7, 3.6e8", "PBEsol": "2.1e6, 3.9e7, 1.1e9, 6.9e9", "RPBE": "6.1e6, 9.2e7, 2.0e9, 1.1e10", "fastest_over_slowest": "2.4e3, 5.0e2, 84, 31"}, "exchange with a surface atom": {"prefactor": "4.5e12, 4.5e12, 4.4e12, 4.4e12 (assumed to be that for hopping in the easiest direction, so these rates may be tenfold off or more)", "r²SCAN+rVV10": "7.2e0, 1.7e3, 8.4e5, 2.6e7", "PBEsol": "8.7e0, 2.0e3, 9.4e5, 2.9e7", "RPBE": "2.7e4, 1.2e6, 9.3e7, 1.0e9", "fastest_over_slowest": "3.8e3, 7.3e2, 1.1e2, 39"}}, "routes_in_r²SCAN+rVV10": {"barrier for hopping, in the easiest direction": "Routes of this height span the whole plane. On the corrected potential one of them has 2 moves, of 2.9 and 2.9 Å, and advances by (5.0, 0.0) Å.", "barrier for exchange with a surface atom": "On the corrected potential the Cu atom that is pushed out ends 3.0 Å from where the adatom was."}, "sites_and_saddles_in_r²SCAN+rVV10": {"lowest site": {"place": "an fcc hollow (above no atom of the second layer)", "nearest_neighbours_A": "1 Cu at 2.40, 2 Cu at 2.41, 2 Zr at 3.01, 1 Zr at 3.17", "height_over_the_clean_slab's_outermost_atom_A": 1.18, "most_displaced_atom_of_the_slab": "Zr, by 0.17 Å", "adatom's_Bader_charge_e": -0.33, "adatom's_Hirshfeld_moment_muB": 2.04, "cell's_moment_muB": 1.97, "change_in_the_work_function_eV": 0.11, "atoms_around_the_adatom_A": "Co 0.00 0.00 0.00; Cu -1.31 -0.76 -1.87; Cu 0.06 1.57 -1.82; Cu 1.39 -0.73 -1.82; Zr -2.43 1.45 -1.02; Zr 0.04 -2.83 -1.03; Zr 2.58 1.49 -1.09; Cu -1.22 0.77 -3.78; Cu 0.06 -1.45 -3.78; Cu 1.34 0.77 -3.77"}, "saddle of the hop": {"energy_over_the_lowest_site_eV": 0.547, "place": "0.2 Å from the site atop an atom", "nearest_neighbours_A": "1 Cu at 2.27, 1 Zr at 2.48", "height_over_the_clean_slab's_outermost_atom_A": 1.43, "most_displaced_atom_of_the_slab": "Zr, by 0.35 Å", "adatom's_Bader_charge_e": -0.35, "adatom's_Hirshfeld_moment_muB": 1.88, "cell's_moment_muB": 1.45, "change_in_the_work_function_eV": 0.18, "adatom's_rough_share_of_the_motion_along_the_path": 0.93, "atoms_around_the_adatom_A": "Co 0.00 0.00 0.00; Cu 0.13 0.19 -2.26; Zr -1.11 -1.94 -1.09; Zr 1.36 2.34 -1.28; Cu 1.36 -1.96 -1.99; Cu -2.38 0.17 -2.01; Cu 2.63 0.19 -2.01; Cu -1.13 2.39 -2.02"}, "saddle of the exchange": {"energy_over_the_lowest_site_eV": 0.698, "nearest_neighbours_A": "1 Cu at 2.32, 2 Cu at 2.39, 1 Zr at 3.01, 1 Zr at 3.07, 1 Zr at 3.08", "height_over_the_clean_slab's_outermost_atom_A": 1.16, "most_displaced_atom_of_the_slab": "Cu, by 1.02 Å, with its neighbours 1 Co at 2.32, 2 Cu at 2.33, 2 Zr at 2.57 Å", "adatom's_Bader_charge_e": -0.24, "adatom's_Hirshfeld_moment_muB": 1.98, "cell's_moment_muB": 1.66, "change_in_the_work_function_eV": 0.23, "adatom's_rough_share_of_the_motion_along_the_path": 0.01, "atoms_around_the_adatom_A": "Co 0.00 0.00 0.00; Cu 0.01 -2.10 -0.97; Cu -1.30 0.78 -1.84; Cu 1.31 0.78 -1.84; Zr 0.01 2.86 -0.96; Zr -2.46 -1.42 -1.16; Zr 2.48 -1.42 -1.16; Cu 0.01 -0.03 -3.76; Cu -2.48 2.89 -1.77"}, "end of the exchange": {"energy_over_the_lowest_site_eV": -0.908, "place": "in the place of the atom that it pushed out", "nearest_neighbours_A": "1 Cu at 2.35, 2 Zr at 2.48, 2 Cu at 2.48, 2 Cu at 2.50, 1 Cu at 2.51", "height_over_the_clean_slab's_outermost_atom_A": -0.56, "most_displaced_atom_of_the_slab": "Cu, by 2.34 Å, with its neighbours 1 Co at 2.35, 2 Cu at 2.40, 2 Zr at 3.04, 1 Zr at 3.08 Å", "adatom's_Bader_charge_e": -0.34, "adatom's_Hirshfeld_moment_muB": 1.09, "cell's_moment_muB": 1.02, "change_in_the_work_function_eV": 0.12, "atoms_around_the_adatom_A": "Co 0.00 0.00 0.00; Cu 0.00 -1.55 1.77; Zr -2.40 -0.07 0.63; Zr 2.40 -0.07 0.63; Cu -1.25 2.15 -0.04; Cu 1.25 2.15 -0.04; Cu -1.27 -0.77 -2.02; Cu 1.27 -0.77 -2.02; Cu 0.00 1.40 -2.08; Cu -1.31 -2.31 -0.09; Cu 1.31 -2.31 -0.09; Cu -2.52 1.38 -2.03; Cu 2.52 1.38 -2.03; Cu 0.00 -2.98 -2.04"}, "other site 1": {"energy_over_the_lowest_site_eV": 0.037, "place": "an hcp hollow (above an atom of the second layer)", "nearest_neighbours_A": "1 Cu at 2.40, 2 Cu at 2.41, 1 Zr at 3.01, 1 Zr at 3.02, 1 Zr at 3.17", "height_over_the_clean_slab's_outermost_atom_A": 1.21, "most_displaced_atom_of_the_slab": "Zr, by 0.19 Å", "adatom's_Bader_charge_e": -0.33, "adatom's_Hirshfeld_moment_muB": 2.02, "cell's_moment_muB": 1.9, "change_in_the_work_function_eV": 0.14, "atoms_around_the_adatom_A": "Co 0.00 0.00 0.00; Cu -1.28 0.74 -1.89; Cu 1.37 0.72 -1.84; Cu 0.06 -1.55 -1.84; Zr 0.04 2.83 -1.03; Zr -2.43 -1.46 -1.04; Zr 2.57 -1.49 -1.10; Cu 0.05 -0.03 -3.84"}, "rearranged structure": {"energy_over_the_lowest_site_eV": -0.581, "place": "beneath the surface", "nearest_neighbours_A": "1 Zr at 2.03", "height_over_the_clean_slab's_outermost_atom_A": -0.97, "most_displaced_atom_of_the_slab": "Zr, by 1.06 Å, with its neighbours 1 Co at 2.03 Å", "adatom's_Bader_charge_e": -0.37, "adatom's_Hirshfeld_moment_muB": 0.0, "change_in_the_work_function_eV": -0.15, "atoms_around_the_adatom_A": "Co 0.00 0.00 0.00; Zr 0.00 0.00 2.03; Cu 0.00 1.53 -1.73; Cu 1.32 -0.76 -1.73; Cu -1.32 -0.76 -1.73; Cu 1.21 2.12 0.50; Cu 2.44 -0.01 0.50; Cu -1.21 2.12 0.50; Cu 1.23 -2.11 0.50; Cu -2.44 -0.01 0.50; Cu -1.23 -2.11 0.50; Cu 2.49 1.44 -1.61; Cu -2.49 1.44 -1.61; Cu 0.00 -2.88 -1.61; Cu -1.26 0.73 -3.69; Cu 1.26 0.73 -3.69; Cu 0.00 -1.45 -3.69; Cu 1.29 3.64 -1.58; Cu 3.80 -0.70 -1.58; Cu -1.29 3.64 -1.58; Cu -3.80 -0.71 -1.58; Cu 2.51 -2.94 -1.58; Cu -2.51 -2.94 -1.58"}}, "in_the_other_searches": {"PBEsol": {"lowest site": {"place": "a bridge", "nearest_neighbours_A": "1 Zr at 2.19", "size_of_the_adatom's_moment_muB": 0.0}, "saddle of the easiest hop": {"place": "0.6 Å from the site atop an atom", "nearest_neighbours_A": "1 Zr at 2.08", "size_of_the_adatom's_moment_muB": 0.0}}, "RPBE": {"lowest site": {"place": "0.2 Å from a bridge", "nearest_neighbours_A": "2 Cu at 2.38, 1 Zr at 2.44", "size_of_the_adatom's_moment_muB": 1.42}, "saddle of the easiest hop": {"place": "0.6 Å from a bridge", "nearest_neighbours_A": "1 Zr at 2.11", "size_of_the_adatom's_moment_muB": 0.0}}}, "clean_surface": {"work_function_eV": {"r²SCAN+rVV10": 3.4, "PBEsol": 3.5, "RPBE": 3.42}, "top_layer's_d_band_centre_from_the_Fermi_level_eV": {"r²SCAN+rVV10": {"Cu": -3.36, "Zr": 0.28}}}, "free_atom": {"moment_muB": {"r²SCAN+rVV10": 3.0, "PBEsol": 3.0, "RPBE": 3.0}}, "notes_on_the_results": {"doubts": ["The search met a structure in which the atom has gone beneath the surface, or displaced or reacted with its atoms, and which is 0.58 eV lower in r²SCAN+rVV10, 1.08 eV lower in PBEsol and 0.85 eV lower in RPBE. So any barriers are those of a metastable adatom, and the barrier to that structure, which wasn't calculated, may be lower.", "The separate search in PBEsol and RPBE gave a lower barrier for hopping in the easiest direction. Its saddle isn't quite r²SCAN+rVV10's, so the difference may be a missed path's, and not the functional's.", "The separate search in RPBE gave a lower barrier for exchange with a surface atom. Its saddle isn't quite r²SCAN+rVV10's, so the difference may be a missed path's, and not the functional's.", "The methods give the adatom unlike spins at its lowest site, with 2.0 μB in r²SCAN+rVV10, 0.0 μB in PBEsol and 1.4 μB in RPBE."]}, "run_times": ["r²SCAN+rVV10 relaxation of a bulk metal in the DFT code (1 atoms): 8 s on 8 vCPUs (AMD EPYC).", "r²SCAN+rVV10 relaxation of a clean slab (64 atoms): 324 s on 16 vCPUs (AMD EPYC).", "search for sites and paths on the learned potential PET-OMat-S v1.0.0 (65 atoms): 327 s on 8 vCPUs (AMD EPYC).", "r²SCAN+rVV10 single points that steer the search in the DFT code, 16 runs (65 atoms): 234 to 1,590 s each on 16 vCPUs (AMD EPYC, AMD EPYC 9755, Intel Xeon, Intel Xeon 6975P-C, Intel Xeon Platinum 8259CL).", "search for sites and paths on the learned potential PET-OMat-S v1.0.0, corrected to the DFT points so far, 10 runs (65 atoms): 126 to 369 s each on 8 vCPUs (AMD EPYC, Intel Xeon).", "r²SCAN+rVV10 points that settle a minimum, and its search for lower states, in the DFT code, 5 runs (65 atoms): 546 to 3,600 s each on 16 vCPUs (AMD EPYC, Intel Xeon).", "r²SCAN+rVV10 points that settle a saddle, and its search for lower states, in the DFT code, 3 runs (65 atoms): 1,252 to 1,735 s each on 16 vCPUs (AMD EPYC, Intel Xeon).", "r²SCAN+rVV10 single point of a clean slab, with the search for lower states, in the DFT code (64 atoms): 780 s on 16 vCPUs (AMD EPYC 9755).", "r²SCAN+rVV10 states of a free atom in the DFT code (1 atoms): 152 s on 8 vCPUs (AMD EPYC).", "r²SCAN+rVV10 single points for the adatom's vibrations in the DFT code, 2 runs (65 atoms): 960 to 2,919 s each on 16 vCPUs (Intel Xeon).", "PBEsol relaxation of a bulk metal in the DFT code (1 atoms): 7 s on 8 vCPUs (AMD EPYC).", "PBEsol relaxation of a clean slab, 2 runs (64 atoms): 36 to 222 s each on 16 vCPUs (Intel Xeon).", "PBEsol single point of a clean slab, with the search for lower states, in the DFT code (64 atoms): 152 s on 16 vCPUs (AMD EPYC).", "PBEsol states of a free atom in the DFT code (1 atoms): 26 s on 8 vCPUs (AMD EPYC).", "PBEsol points that settle a minimum, and its search for lower states, in the DFT code, 4 runs (65 atoms): 523 to 976 s each on 16 vCPUs (AMD EPYC, Intel Xeon).", "PBEsol points that settle a saddle, and its search for lower states, in the DFT code, 2 runs (65 atoms): 463 to 568 s each on 16 vCPUs (AMD EPYC).", "PBEsol single points that steer the search in the DFT code, 3 runs (65 atoms): 140 to 242 s each on 16 vCPUs (AMD EPYC, Intel Xeon).", "RPBE relaxation of a bulk metal in the DFT code (1 atoms): 6 s on 8 vCPUs (AMD EPYC).", "RPBE relaxation of a clean slab, 2 runs (64 atoms): 30 to 284 s each on 16 vCPUs (AMD EPYC, Intel Xeon).", "RPBE single point of a clean slab, with the search for lower states, in the DFT code (64 atoms): 217 s on 16 vCPUs (AMD EPYC).", "RPBE states of a free atom in the DFT code (1 atoms): 30 s on 8 vCPUs (AMD EPYC).", "RPBE points that settle a minimum, and its search for lower states, in the DFT code, 4 runs (65 atoms): 454 to 790 s each on 16 vCPUs (AMD EPYC, Intel Xeon).", "RPBE points that settle a saddle, and its search for lower states, in the DFT code, 2 runs (65 atoms): 1,232 to 2,667 s each on 16 vCPUs (AMD EPYC, Intel Xeon).", "RPBE single points that steer the search in the DFT code, 4 runs (65 atoms): 146 to 508 s each on 16 vCPUs (Intel Xeon)."]}